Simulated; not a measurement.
{"formula": "Nb3Rh4Zn", "space_group": "Pmma", "property": "orbital make-up of the electronic states", "method": {"name": "r²SCAN, with Löwdin's projections of the states", "program": "our DFT code", "known_error": "In our tests on 61 crystals, our DFT code and VASP agreed within 0.05 eV on a centre and 1 point on a share nine times in ten, but another choice of orbitals often changes a share by 10 to 60% of itself, and typically moves a centre by 0.1 eV, or by 0.3 for an early metal's d and 0.7 for a metal's p."}, "notes": ["Our DFT code projects the states on free atoms' orbitals, made orthogonal by Löwdin's method, and our own script averages over energy, so counts and shares are approximate.", "A shell's centre is the mean energy of the middle 80% of its filled states, over all its element's atoms, and its marks are the means around their 10% and 90% points. Its count includes its share of the bonds, so a formally empty shell has one too.", "In our tests against measurement (in arXiv:1505.05245 and arXiv:2007.11150), r²SCAN put the d states of Zn and Cd 1.6 to 3.2 eV too high.", "Energies are from the Fermi level, and states are counted down to −12 eV, or −17 for Nb 4d and Zn 3d. A shell may have gaps between its marks, so its centre is a mean and needn't be a level. Weight in a distant band can pull a mark far out, and the centre too.", "Densities of states are of both spins, and are converged to about 5%, except beside narrow peaks and in dips. Those at the Fermi level are averaged over about 0.1 eV, so beside a steep edge they take in its tail.", "The rest of the states lies in shells that aren't named, such as most elements' outer s, or in no orbital, as between the atoms. Most metals' empty p shells aren't projected on, so their neighbours' counts and shares take in part of that weight."], "values": {"filled_shells": {"Nb 4d": {"electrons_per_atom": 4.2, "centre_eV": -2.76, "lower_mark_eV": -5.0, "upper_mark_eV": -0.5}, "Rh 4d": {"electrons_per_atom": 8.3, "centre_eV": -3.05, "lower_mark_eV": -4.8, "upper_mark_eV": -1.2}, "Zn 3d": {"electrons_per_atom": 9.9, "centre_eV": -7.43, "lower_mark_eV": -7.5, "upper_mark_eV": -6.9}}, "states_at_the_fermi_level_per_eV_per_atom": 0.57, "mean_states_per_eV_per_atom_in_ranges_from_the_fermi_level": {"−1.5 to 0 eV": 0.83, "−0.3 to 0 eV": 0.59, "0 to 0.3 eV": 0.65, "0 to 1.5 eV": 0.79}, "shares_at_the_fermi_level_percent": {"Nb 4d": 55, "Rh 4d": 32, "the rest": 13}, "states_at_the_fermi_level_per_eV_per_atom_of_its_element": {"Nb 4d": 0.82, "Rh 4d": 0.36, "Zn 3d": 0.015}}, "structure": {"cell": {"a": 9.036, "b": 5.665, "c": 4.729}, "sites": [["Nb", "2a", 0, 0, 0], ["Nb", "2e", 0.25, 0, 0.3887], ["Nb", "2f", 0.25, 0.5, 0.3595], ["Rh", "4h", 0, 0.2534, 0.5], ["Rh", "4k", 0.25, 0.2572, 0.8726], ["Zn", "2b", 0, 0.5, 0]], "relaxed_in": "r²SCAN", "starting_structure": "a calculated one from the Alexandria database"}, "ground_state": {"method": "r²SCAN", "program": "our DFT code", "energy_above_hull_meV_per_atom": 59, "magnetic_order": "none"}, "notes_on_the_results": {"notes": ["Within 1.5 eV of the Fermi level the density of states, per eV and atom and averaged over about 0.1 eV, is highest (1.39) at +1.45 eV. Within 1.5 eV of the Fermi level it is lowest (0.56) at −0.05 eV."]}, "run_times": {"this_property": ["Our DFT code, r²SCAN single point with density of states (16 atoms, 224 k-points, 1,344-point k-mesh for the density of states): 2.2 min on 16 vCPUs (Intel Xeon)."]}}